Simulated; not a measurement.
{"formula": "Y6ZnSb2", "space_group": "P-62m", "property": "relaxed structure and formation energy", "method": {"name": "r²SCAN+rVV10", "program": "dft", "known_error": "On compounds with a large volume per atom in our tests, it missed measured formation enthalpies by 0.06 eV per atom and volumes by 1.7% on average. Its competing phases and elements may have used any of our builds. Put on one zero, their energies agreed within 0.13 meV per atom in nine of ten, but about one magnetic run in fifty ended in another state."}, "notes": ["A learned potential took the relaxation's first steps, and DFT finished it. No distortion of lower symmetry was looked for, except any that an order of spins or orbitals brings, so the crystal may be unstable against one.", "The values with spin–orbit coupling rest on a further run, with no atom moved and the spins started along c. All the others leave it out.", "The hull is built from a list of measured and predicted phases of these elements, in the same method. Most of those were relaxed by a learned potential and then loosely by DFT, which in a few left the potential's cell as it was.", "In our tests the cohesive energies of 22 transition metals missed by 0.4 eV per atom on average, and a compound carries its elements' errors in proportion.", "The states at the Fermi level are averaged over about 0.1 eV.", "A label such as Y1 counts that element's sites, in the structure's order.", "The formation energy is relative to hcp Y (ferromagnetic in r²SCAN+rVV10, unlike the real metal; the moments lower that metal by about 40 meV per Y atom), hcp Zn and rhombohedral Sb.", "Our list of phases has no other structure of this formula, so none was compared.", "r²SCAN+rVV10 can give a metal moments that are too large, or that the real one lacks, and can choose the wrong order."], "values": {"formation_energy_eV_per_atom": -0.764, "energy_above_hull_meV_per_atom": 0, "cohesive_energy_eV_per_atom": 4.47, "band_gap_eV": 0.0, "states_at_fermi_level_per_eV_per_atom": 0.38, "unenhanced_sommerfeld_coefficient_mJ_per_K2_per_mol_of_atoms": 0.9, "density_g_per_cm3": 5.62, "volume_Å3_per_atom": 27.66, "magnetic_order": "ferromagnetic", "kind_of_order_is_decided_in_this_method": true, "net_moment_μB_per_formula_unit": 6.08, "formation_energy_with_spin_orbit_eV_per_atom": -0.764, "band_gap_with_spin_orbit_eV": 0.0, "states_at_fermi_level_with_spin_orbit_per_eV_per_atom": 0.4, "dimensions_of_bonding": 3, "is_polar": false, "nearest_neighbours_Å": {"Y–Zn": 2.92, "Y–Sb": 3.17}, "neighbours": {"Y1": "4 Sb at 3.27 Å, 1 Zn at 3.37 Å and 6 Y (2 at 3.56 and 4 at 3.63 Å)", "Y2": "2 Zn at 2.92 Å, 2 Sb at 3.17 Å and 8 Y (2 at 3.45, 2 at 3.56 and 4 at 3.63 Å)", "Zn": "9 Y (6 at 2.92 and 3 at 3.37 Å)", "Sb": "9 Y (3 at 3.17 and 6 at 3.27 Å)"}, "lowest_mixture_of_other_formulas": [{"formula": "Y5Sb3", "space_group": "P6_3/mcm", "share_of_atoms": 0.444, "formation_energy_eV_per_atom": -1.117, "structure_is_from": "the Materials Project"}, {"formula": "Y5Zn2Sb", "space_group": "I4/mcm", "share_of_atoms": 0.444, "formation_energy_eV_per_atom": -0.581, "structure_is_from": "Alexandria"}, {"formula": "Y", "share_of_atoms": 0.111}], "energy_above_that_mixture_meV_per_atom": -10}, "structure": {"cell": {"a": 8.203, "c": 4.271}, "sites": [["Y", "3f", 0.4104, 0, 0], ["Y", "3g", 0.7572, 0, 0.5], ["Zn", "1a", 0, 0, 0], ["Sb", "2d", "1/3", "2/3", 0.5]], "relaxed_in": "r²SCAN+rVV10", "before_relaxation": {"source": "a calculated one from the Alexandria database", "space_group": "P-62m", "cell": {"a": 8.335, "c": 4.19}, "sites": [["Y", "3f", 0.4049, 0, 0], ["Y", "3g", 0.7513, 0, 0.5], ["Zn", "1a", 0, 0, 0], ["Sb", "2d", "1/3", "2/3", 0.5]]}}, "run_times": {"relaxation_and_ground_state": ["The learned potential PET-MAD, first guess at the structure, which DFT may not use (9 atoms): 13 s on 4 vCPUs (Intel Xeon).", "r²SCAN+rVV10 single point, 4 runs (9 atoms): from 14 s (225 k-points, light settings) to 28 s (250 k-points, spin-polarised, light settings) on 4 vCPUs (AMD EPYC), summing to 91 s.", "r²SCAN+rVV10 single point, 12 runs (spin-polarised): from 14 s (9 atoms, 324 k-points, light settings) to 82 s (18 atoms, 180 k-points, light settings) on 16 vCPUs (AMD EPYC), summing to 5.8 min.", "r²SCAN+rVV10 relaxation, 2 runs (spin-polarised, 6 steps): 21 s (9 atoms, 225 k-points) and 56 s (18 atoms, 84 k-points) on 16 vCPUs (AMD EPYC).", "r²SCAN+rVV10 single point (9 atoms, 225 k-points, spin-polarised, light settings): 2.6 min on 4 vCPUs (AMD EPYC).", "r²SCAN+rVV10 single point with band energies (9 atoms, 432 k-points, bands at 98 k-points, spin-polarised): 36 s on 16 vCPUs (AMD EPYC).", "r²SCAN+rVV10 single point with density of states (9 atoms, 112 k-points, 896-point k-mesh for the density of states, spin-polarised): 19 s on 16 vCPUs (AMD EPYC).", "r²SCAN+rVV10+SOC single point with density of states (9 atoms, 112 k-points, 896-point k-mesh for the density of states): 40 s on 16 vCPUs (AMD EPYC).", "Together these used 2.6 vCPU-hours."]}}